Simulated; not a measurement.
{"formula": "ZnGaON", "space_group": "Pmc2_1", "property": "spin–orbit splittings at the band edges", "method": {"name": "r²SCAN with spin–orbit coupling", "program": "dft", "known_error": "In our tests on 11 semiconductors with no atom heavier than tellurium, r²SCAN's split-off energies were typically 5% under the measured ones (in Carrier and Wei, arXiv:cond-mat/0403409), while its gaps are usually too narrow, and its spin splittings have had only one test against measurement (Sakano et al., arXiv:1205.3005)."}, "notes": ["The bands, and so the gap, were made self-consistent with spin–orbit coupling, with no atom moved.", "Coordinates of k are in the reciprocal axes of the conventional cell.", "The remaining notes are on the crystal's structure and ground state.", "The gap of an oxide of Zn, Cd, In or tetravalent Sn in r²SCAN is often half the real one."], "structure": {"cell": {"a": 3.227, "b": 5.541, "c": 5.229}, "sites": [["Zn", "2a", 0, 0.175, 0], ["Ga", "2b", 0.5, 0.3482, 0.4839], ["O", "2a", 0, 0.1805, 0.6009], ["N", "2b", 0.5, 0.3368, 0.1234]], "relaxed_in": "r²SCAN", "starting_structure": "a calculated one from the Materials Project"}, "values": {"r²SCAN_gap_without_the_coupling_eV": 0.8, "r²SCAN_gap_with_the_coupling_eV": 0.8, "valence_top_at": "near k = (0, 0.25, 0)", "conduction_bottom_at": "Γ", "valence_spin_splitting_meV": 3, "conduction_spin_splitting_meV": 0, "conduction_spin_splitting_coefficient_α_eV_Å": "under 0.05"}, "ground_state": {"method": "r²SCAN", "program": "dft", "energy_above_hull_meV_per_atom": 76, "magnetic_order": "none"}, "notes_on_the_results": {"notes": ["Without the coupling, neither edge is a threefold level that lies clear of the other bands, so no split-off energy is given.", "Spins at the valence edge: the band's two branches lie 2.9 meV apart. The edge is a valley away from the k-points at which time reversal makes them meet, so it has no linear coefficient.", "Spins at the conduction edge: the band's two branches lie within 1 meV of each other. Near Γ they have no splitting that is linear in k, or one with a coefficient under 0.05 eV Å. The fit gives about 0.017, which is too small to be resolved here.", "The remaining notes are on the crystal's structure and ground state.", "The crystal lies 76 meV per atom above another structure of this formula, one from our own calculations in space group P3m1."]}, "run_times": {"this_property": ["r²SCAN+SOC single point with band energies (8 atoms, 160 k-points, with a search for the band edges over many further k-points): 13 s on 16 vCPUs (AMD EPYC)."]}}